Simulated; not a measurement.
{"formula": "Sc3TiIn4", "space_group": "P4/mmm", "property": "Bader charges", "method": {"name": "r²SCAN, with Bader's analysis of the density", "program": "our DFT code", "known_error": "In our tests on over 100 crystals, our DFT code's and VASP's mean charges of an element differed by 0.01 e in the median, and by about 0.3 e at most, in perchlorates, where our DFT code's match a calculation with all the electrons."}, "notes": ["Sites are numbered by element in the order of the structure's list, and are given only where an element's atoms differ by 0.05 e or more.", "A Bader charge is not an oxidation state: in a salt it's usually smaller, and in an alloy it also counts how the atoms share the space.", "Our own script averages the atoms' charges, and gives any maximum of the density on a bond between two like atoms of a non-metal or metalloid to those atoms.", "Electrons between the atoms, as in an electride, count as an atom's unless the density has a maximum there.", "The remaining notes are on the crystal's structure and ground state.", "r²SCAN can give a metal moments that are too large, or that the real one lacks, and can choose the wrong order."], "values": {"mean_charges_e": {"Sc": 1.22, "Ti": 0.95, "In": -1.15}, "charges_of_unlike_sites_e": {"In1": -1.22, "In2": -1.08}, "mean_basin_volumes_Å3": {"Sc": 13.8, "Ti": 14.4, "In": 29.0}}, "structure": {"cell": {"a": 3.132, "c": 17.513}, "sites": [["Sc", "1a", 0, 0, 0], ["Sc", "2g", 0, 0, 0.2542], ["Ti", "1b", 0, 0, 0.5], ["In", "2h", 0.5, 0.5, 0.1271], ["In", "2h", 0.5, 0.5, 0.3816]], "relaxed_in": "r²SCAN", "starting_structure": "a calculated one from the Alexandria database"}, "ground_state": {"method": "r²SCAN", "program": "our DFT code", "energy_above_hull_meV_per_atom": 10, "magnetic_order": "ferrimagnetic"}, "run_times": {"this_property": ["Our DFT code, r²SCAN single point with Bader charges (8 atoms, 484 k-points, spin-polarised): 95 s on 4 vCPUs (AMD EPYC)."]}}